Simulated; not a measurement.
{"formula": "NpNi", "space_group": "Fd-3m", "property": "Mössbauer parameters", "of": {"nucleus": "237Np"}, "method": {"name": "r²SCAN", "program": "dft", "known_error": "In our tests its isomer shifts missed 6 measured ones by 6 mm/s on average, of a range of 92."}, "notes": ["The parameters are for atoms at rest. They are calculated with harder PAW data than usual. Velocities are for the γ ray of 59.54 keV.", "The isomer shift is against NpAl₂, from the density at the nucleus by a straight line that is fitted to the measured shifts of 6 sites. So few sites, of which only one is in a metal, make the known error itself unsure. The one of Np(VI) was missed by 16 mm/s when it was left out of the fit.", "The remaining notes are on the crystal's structure and ground state.", "A partly filled 5f shell has several states in r²SCAN, and a calculation can end in one that is up to 0.1 eV per atom above the lowest, with another gap and another ranking of the magnetic orders. In our tests, r²SCAN's volumes for metals with moments on uranium, plutonium or americium ran from 6% too small to 15% too large.", "The ground state's moments on neptunium are the spins alone, without the orbital moments that spin–orbit coupling brings. The real moments on neptunium, and their order, may be quite different, and in many such metals they vanish.", "In an intermetallic compound, boride, carbide or silicide of a transition metal, the gap in r²SCAN can be too wide as well as too narrow.", "r²SCAN can choose the wrong magnetic order, or give one to a crystal that really has none."], "values": {"sites": {"Np": {"isomer_shift_mm_per_s": -8, "quadrupole_coupling_mm_per_s": 0}}}, "structure": {"origin_choice": 2, "cell": {"a": 6.21}, "sites": [["Np", "8a", 0.125, 0.125, 0.125], ["Ni", "8b", 0.375, 0.375, 0.375]], "relaxed_in": "r²SCAN", "starting_structure": "a calculated one from the Alexandria database"}, "ground_state": {"method": "r²SCAN", "program": "dft", "energy_above_hull_meV_per_atom": 0, "magnetic_order": "antiferromagnetic"}, "notes_on_the_results": {"notes": ["No hyperfine field is given, since at Np it usually comes mostly from the 5f electrons' orbital moment, which needs spin–orbit coupling."]}, "run_times": {"this_property": ["r²SCAN single point with electric field gradients (4 atoms, 26×26×26 k-mesh, spin-polarised, 800 eV cutoff): 3.0 min on 16 vCPUs (Intel Xeon).", "r²SCAN single point with electric field gradients (4 atoms, 19×19×19 k-mesh, spin-polarised, 800 eV cutoff): 8.3 min on 4 vCPUs (Intel Xeon).", "Together these used 82 vCPU-minutes."]}}